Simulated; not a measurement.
{"fragment": "CH2CC", "formula": "C3H2", "face": "CoSi₂(110)", "about": "Part of a network of reactions for the thermal atomic layer deposition of CoSi2 on itself. The slab was cut from the crystal at rev-vdW-DF2's lattice (a = 5.349 Å), and is 7.6 Å thick, with its lowest 60% of atoms held and Co and Si outermost. In rev-vdW-DF2 its surface energy is 16% above that of the lowest face that was tried, (111), at chemical potentials midway between those of the film's equilibria with its two neighbouring solids. In rev-vdW-DF2's tests of this slab with Cl, CO and an adatom, a finer k-mesh than the energies' moved an energy of adsorption by up to 0.03 eV (1.8%), a wider cell (where the site was the same) by 0.02 eV (1.3%), and more held layers by 0.03 eV (1.8%), where the percentages are of those energies' mean size.", "method": "Plane-wave PAW DFT. rev-vdW-DF2 made the structures and vibrations, from starts that learned potentials proposed, and r²SCAN+rVV10, optB88-vdW and RPBE are single points on those structures. optB88-vdW is close kin to rev-vdW-DF2, so their agreement shows little, and RPBE has no dispersion, so it binds large fragments too weakly. A star marks what is adsorbed. Each fragment is alone in its cell on a clean face, where a film that grows is crowded and rough. Energies are electronic, with no zero-point energy unless they say so. The slab is Co30Si60, with its lowest 54 atoms held, in a cell of 1.21 nm² by 22.5 Å, with a dipole correction. Its k-mesh is 2×2 shifted for structures and 3×3 shifted for energies, which are extrapolated from a Gaussian smearing of 0.2 eV. Each energy had a search for lower electronic states. rev-vdW-DF2's also tested for a magnet, and the other methods have spin only where it found one. Free molecules and solids were relaxed in rev-vdW-DF2 too, in cells and meshes of their own, and each method has one cutoff for them and the slab. Atoms count as bonded within 1.22 times the sum of their covalent radii plus 0.1 Å, and hollows of different stacking aren't told apart. Wavenumbers are with the slab held still, so by the reduced mass the stretch of a bond to one of its atoms is too low, by up to about half where that atom is much the lighter.", "search": "The learned potential PET-MAD relaxed 112 starts, which were made by docking it at random sites. It then tried 64 changes to the lowest. Another learned potential relaxed 144 more starts. DFT relaxed 5 of the proposed structures.", "known_errors": ["Against 9 binding energies of H, O and small molecules on Ru, Rh and Ir, derived from measurements, the mean absolute error was 0.33 eV (29% of the mean size) in rev-vdW-DF2, 0.49 (43%) in r²SCAN+rVV10, 0.33 (29%) in optB88-vdW and 0.29 (25%) in RPBE. In rev-vdW-DF2, all of them were too strong. RPBE's error is mostly that of NH₃ and two alkanes, which it binds too weakly or not at all. In rev-vdW-DF2, 7 differences between them of over 0.2 eV (0.61 on average) were 25% off, and 100% had the right sign. So rev-vdW-DF2 missed our pass mark (0.2 eV and 25%, with differences under 50% off and 85% right in sign). Trends between faces are barely tested. No measured case had a halogen, a precursor or a large ligand, or was on Mo or a compound.", "A random 75 early fragments were searched again, about three times as hard and from another seed. In rev-vdW-DF2 that found a state over 0.1 eV lower (3% of a mean formation energy) in 6 of them, by at most 0.8 eV. The larger ones among them had had about 50 to 65 starts on PET-MAD, where later ones have 112."], "first_starts_that_became_something_else_on_PET-MAD": {"cyclo[CCCH2]*": 1}, "formation_energy_eV": {"reaction": "3 CH4(g) → CH2CC* + 5 H2(g)", "rev-vdW-DF2": 4.1, "r²SCAN+rVV10": 4.38, "optB88-vdW": 4.04, "RPBE": 4.93, "range": "0.89 eV, 20% of their mean size (0.34 eV without RPBE)", "signs": "agree"}, "in_rev-vdW-DF2": {"bonded": "C to 1 Co and 1 Si (×2); C to 1 Si", "bonds_to_the_slab_Å": {"C1–Si(s)": [1.83], "C1–Co(s)": [2.06], "C2–Co(s)": [2.08], "C2–Si(s)": [2.39], "C3–Si(s)": [1.97]}, "own_bonds_Å": {"C1–C2": 1.27, "C2–C3": 1.44, "C3–H4": 1.1, "C3–H5": 1.1}, "bader_charge_e": -1.48, "bader_charges_e": {"C1": -0.79, "C2": -0.32, "C3": -0.48, "H4": 0.06, "H5": 0.05}, "work_function_eV": {"clean": 5.09, "with_it": 4.88}, "d_band_centre_of_the_bonded_atoms_when_clean_eV": -1.17, "largest_move_of_a_slab_atom_Å": 0.35, "poses_and_their_eV_above_it_on_the_structures_mesh": [["C to 1 Co and 2 Si; C to 1 Si (×2)", -0.03], ["C to 1 Co and 1 Si (×2); C to 1 Si", 0.0], ["C to 1 Co and 1 Si; C to 1 Si (×2)", 0.04], ["C to 1 Co and 1 Si (×2); C to 1 Si", 0.21]], "structure_Å": "C1 0.00 0.00 1.32; C2 -0.32 1.19 1.65; C3 -1.10 2.36 1.96; H4 -0.56 3.11 2.55; H5 -2.10 2.17 2.37; Co(s) 0.98 1.27 0.03; Si(s) 0.55 -1.14 0.01; Si(s) -0.87 2.91 0.08"}, "run_times": ["a search for a fragment's poses with the learned potential PET-MAD (95 atoms): 797 s on 16 vCPUs (Intel Xeon).", "relaxations with a learned potential, and not DFT (95 atoms): 28 s on one shared H100.", "rev-vdW-DF2 relaxation of a slab, 6 runs (90 to 95 atoms): 25 to 145 s each on 16 vCPUs (AMD EPYC, Intel Xeon).", "rev-vdW-DF2 single point on a slab, with a search for lower electronic states, 4 runs (90 to 95 atoms): 28 to 259 s each on 16 vCPUs (AMD EPYC, Intel Xeon).", "r²SCAN+rVV10 single point on a slab, with a search for lower electronic states, 2 runs (90 to 95 atoms): 181 to 234 s each on 16 vCPUs (AMD EPYC, Intel Xeon).", "optB88-vdW single point on a slab, with a search for lower electronic states, 2 runs (90 to 95 atoms): 37 to 46 s each on 16 vCPUs (AMD EPYC, Intel Xeon).", "RPBE single point on a slab, with a search for lower electronic states, 2 runs (90 to 95 atoms): 50 to 75 s each on 16 vCPUs (Intel Xeon).", "rev-vdW-DF2 force constants of an adsorbate by finite differences in the DFT code (95 atoms): 763 s on 16 vCPUs (Intel Xeon)."]}